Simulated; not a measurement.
{"formula": "BaBe2Si2O7", "space_group": "Pnma", "property": "orbital make-up of the electronic states", "method": {"name": "r²SCAN, with Löwdin's projections of the states", "program": "our DFT code", "known_error": "In our tests on 61 crystals, our DFT code and VASP agreed within 0.05 eV on a centre and 1 point on a share nine times in ten, but another choice of orbitals often changes a share by 10 to 60% of itself, and typically moves a centre by 0.1 eV, or by 0.3 for an early metal's d and 0.7 for a metal's p."}, "notes": ["Our DFT code projects the states on free atoms' orbitals, made orthogonal by Löwdin's method, and our own script averages over energy, so counts and shares are approximate.", "A shell's centre is the mean energy of the middle 80% of its filled states, over all its element's atoms, and its marks are the means around their 10% and 90% points. Its count includes its share of the bonds, so a formally empty shell has one too.", "What a shell has below the lowest energy that is counted, as in the 2s bands of N, O and F, is left out, so its count can be short.", "Energies are from the valence-band top, and states are counted down to −12 eV, or −17 for Ba 5p. A shell may have gaps between its marks, so its centre is a mean and needn't be a level. Weight in a distant band can pull a mark far out, and the centre too.", "The shares of the highest filled and the lowest empty state are means over any states that are degenerate with them. Those within 0.3 eV can differ, since a flatter band nearby can outweigh that state.", "The empty d shell of Ba is projected on for the shares, and not for the counts.", "The d shell of Ba is wide enough to take in part of the neighbours' states, so its weight in the filled states can be too high.", "These states are calculated without spin–orbit coupling, which would split Ba 5p.", "The remaining notes are on the crystal's structure and ground state.", "The gap in r²SCAN is typically 20 to 30% too narrow, by our tests."], "caution": "Some of these results are doubtful; see the notes after them.", "values": {"filled_shells": {"Ba 5p": {"electrons_per_atom": 5.9, "centre_eV": -10.2, "lower_mark_eV": -10.3, "upper_mark_eV": -9.5}, "Si 3p": {"electrons_per_atom": 0.9, "centre_eV": -4.13, "lower_mark_eV": -6.1, "upper_mark_eV": -1.8}, "O 2p": {"electrons_per_atom": 5.1, "centre_eV": -2.46, "lower_mark_eV": -5.5, "upper_mark_eV": -0.5}}, "shares_within_0.3_eV_of_the_valence_band_top_percent": {"O 2p": 96, "Ba 5d": 1, "Si 3p": 1, "the rest": 2}, "shares_within_0.3_eV_of_the_conduction_band_bottom_percent": {"Ba 5d": 5, "O 2p": 4, "Si 3p": 1, "the rest": 91}, "shares_of_the_highest_filled_state_percent": {"O 2p": 97, "Ba 5d": 1, "the rest": 2}, "shares_of_the_lowest_empty_state_percent": {"Ba 5d": 2, "O 2p": 2, "the rest": 95}}, "structure": {"cell": {"a": 9.812, "b": 11.677, "c": 4.676}, "sites": [["Ba", "4c", 0.1517, 0.25, 0.2492], ["Be", "8d", 0.1627, 0.0007, 0.7013], ["Si", "8d", 0.0884, 0.6217, 0.199], ["O", "4c", 0.3548, 0.25, 0.7937], ["O", "8d", 0.0702, 0.1143, 0.7172], ["O", "8d", 0.108, 0.6126, 0.857], ["O", "8d", 0.1878, 0.5292, 0.3571]], "relaxed_in": "r²SCAN", "starting_structure": "a measured one from the Crystallography Open Database"}, "ground_state": {"method": "r²SCAN", "program": "our DFT code", "energy_above_hull_meV_per_atom": 0, "magnetic_order": "none"}, "notes_on_the_results": {"notes": ["The highest energy at which Ba 5p holds most of the states is −10.09 eV, and the next band begins 2.60 eV above that.", "The rest of the states lies in shells that aren't named, such as most elements' outer s, or in no orbital, as between the atoms. At the conduction-band bottom it is so large that the named shells are a poor description. Most metals' empty p shells aren't projected on, so their neighbours' counts and shares take in part of that weight."]}, "run_times": {"this_property": ["Our DFT code, r²SCAN single point with density of states, 2 runs (48 atoms, 54 k-points, 360-point k-mesh for the density of states): 73 to 78 s each on 16 vCPUs (AMD EPYC).", "Of these, the runs added for the analysis of the shells (methods run: r²SCAN) used 21 vCPU-minutes.", "Of these, the runs added for the analysis of the band edges (methods run: r²SCAN) used 19 vCPU-minutes.", "A calculation may also rest on runs that weren't added for it."]}}